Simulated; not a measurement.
{"formula": "Na2PbHf3O8", "space_group": "R3m", "property": "band gap", "method": {"name": "HSE06, without phonons or spin–orbit coupling, but for the values that name the coupling", "program": "dft", "known_error": "In our tests on 56 compounds of Tl, Pb or Bi, HSE06 without spin–orbit coupling missed the measured gap by 0.5 eV on average, and was usually too wide."}, "notes": ["HSE06's band edges were sought on its k-mesh, at points where the ground state's bands lie at or near their edges, and where its own levels pointed to a narrower gap. So a place that symmetry doesn't fix is usually taken from those bands, and is only rough.", "The change that spin–orbit coupling makes to the gap is from HSE06 made self-consistent with it.", "In our tests on 16 gaps under 4 eV, HSE06 with the coupling was 0.2 eV narrower than measured on average, and it can be 1 eV narrower in an ionic crystal.", "Coordinates of k are in the reciprocal axes of the conventional cell."], "values": {"band_gap_eV": 4.59, "gap_type": "indirect", "valence_top_at": "near k = (0.13, 0.06, 1.48)", "conduction_bottom_at": "Γ", "least_direct_gap_eV": 4.91, "least_direct_gap_at": "zone-boundary point k = (0, 0, 1.5)", "band_gap_with_spin_orbit_eV": 4.38, "least_direct_gap_with_spin_orbit_eV": 4.46}, "structure": {"cell": {"a": 6.437, "c": 17.432}, "sites": [["Na", "3a", 0, 0, 0], ["Na", "3a", 0, 0, 0.3799], ["Pb", "3a", 0, 0, 0.6211], ["Hf", "9b", 0.169, 0.831, 0.8314], ["O", "3a", 0, 0, 0.2304], ["O", "3a", 0, 0, 0.7755], ["O", "9b", 0.1489, 0.8511, 0.1043], ["O", "9b", 0.1827, 0.8173, 0.5631]], "relaxed_in": "r²SCAN", "starting_structure": "a calculated one from the Alexandria database"}, "ground_state": {"method": "r²SCAN", "program": "dft", "energy_above_hull_meV_per_atom": 85, "band_gap_eV": 3.77, "band_gap_with_spin_orbit_eV": 3.6, "magnetic_order": "none"}, "run_times": {"this_property": ["HSE06 single point with band energies, 2 runs (14 atoms): 38 s (25 k-points, bands at 3 k-points) and 40 s (3×3×3 k-mesh, bands at 4 k-points) on 16 vCPUs (Intel Xeon).", "HSE06+SOC single point with band energies (14 atoms, 25 k-points, bands at 3 k-points): 4.6 min on 16 vCPUs (Intel Xeon).", "Together these used 95 vCPU-minutes."]}}